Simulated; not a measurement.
{"formula": "Bi2IrO6", "space_group": "P4_2/mnm", "property": "magnetic moments under pressure", "method": {"name": "r²SCAN, from cells of slightly less and more volume with the shape and atoms relaxed, at 0 K", "program": "dft", "known_error": "In our tests of r²SCAN on three strongly magnetic metals, the net moment's fall with pressure was within 12% of the measured one in two of them, but three times too small in YFe₂, and in 29 crystals whose d ln m/d ln V was 1 or more, another meta-GGA found no magnetic order in half, and typically differed by a factor of two in the rest."}, "notes": ["The values leave out spin–orbit coupling.", "The remaining notes are on the crystal's structure and ground state.", "Without a U, r²SCAN can turn an insulating oxide or halide with moments into a metal.", "The magnetic orders were compared without spin–orbit coupling, which is strong on Ir, and can change which is lowest.", "r²SCAN can give a metal moments that are too large, or that the real one lacks, and can choose the wrong order."], "caution": "Some of these results are doubtful; see the notes after them.", "structure": {"cell": {"a": 5.003, "c": 10.126}, "sites": [["Bi", "4e", 0, 0, 0.3322], ["Ir", "2a", 0, 0, 0], ["O", "4f", 0.2708, 0.2708, 0], ["O", "8j", 0.3192, 0.3192, 0.3508]], "relaxed_in": "r²SCAN", "starting_structure": "a calculated one from the Open Quantum Materials Database"}, "values": {"log_moment_slope_with_log_volume": 3.02, "hydrostatic_bulk_modulus_GPa": 122}, "ground_state": {"method": "r²SCAN", "program": "dft", "energy_above_hull_meV_per_atom": 57, "magnetic_order": "antiferromagnetic"}, "notes_on_the_results": {"notes": ["With 2% less and more volume (steps of 0.02 in ln V), and the shape and atoms relaxed, in the same magnetic order, the pressure changes by +2.36 and −2.51 GPa, which is a bulk modulus of 122 GPa. Each 1% of volume changes a by 0.45% and c by 0.10%.", "The integral of the spin density's size, which is 0.17 μB per atom, changes by −6.00% when squeezed and by +6.08% when stretched, so d ln m/d ln V is 3.02.", "Its elastic constants didn't settle whether the structure is mechanically stable, and these results are for it with its symmetry kept.", "The remaining notes are on the crystal's structure and ground state.", "Another structure of this formula, one built by analogy with a form of Bi₂OsO₆, in space group Pc, lies 41 meV per atom below the crystal."]}, "run_times": {"this_property": ["r²SCAN relaxation in a fixed cell, 8 runs (36 atoms, 192 k-points, spin-polarised): from 2.2 min (3 steps) to 5.5 min (9 steps) on 16 vCPUs (AMD EPYC), summing to 28 min."]}}